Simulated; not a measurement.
{"material": "monolayer α-In₂Se₃ (tetrahedral In down) on Pt₃Sn(111)", "family": "contacts to monolayer semiconductors", "design": {"channel": "tetra-down-In2Se3", "contact": "Pt3Sn", "face": null}, "system": "monolayer α-In₂Se₃ (tetrahedral In down) on Pt₃Sn(111)", "channel": "α-In₂Se₃ (tetrahedral In down)", "contact": "Pt₃Sn", "contact_structure": "L1₂", "contact_face": "(111)", "method": "One unstrained sheet on a slab of the contact, relaxed in r²SCAN+rVV10 by our DFT code, with 0.1 eV of Gaussian smearing, from a structure that the learned potential PET-MAD had chosen and relaxed. The free sheet's HSE06 band edges, with spin–orbit shifts from r²SCAN in VASP, are placed by the electrostatic potential at the sheet's innermost atoms. The values are the cells' weighted mean.", "check_against_measurements": {"summary": "Against published spectra of 18 monolayers on clean conductors (such as those of Bruix et al.), hole barriers were 0.20 eV off (root mean square, and 0.64 at worst), and the change from one channel to another 0.13 eV off, while three monolayer transistors' electron barriers (Xing et al. and Liu et al.) were 0.16 to 0.63 eV under the calculated ones. The change from one contact to another is much less sure: in those spectra it was 0.23 eV off, no better than predicting no change (0.20), and in devices, mostly of thicker flakes that were calculated as one sheet, it was 0.34 eV off against 0.42, a gain that rests on one laboratory's series, with only 5 of 14 large calculated changes measured at half their size or more. One more measured contact gave no result, as its relaxation didn't settle. A later comparison, with one spectrum each of MoSSe, WSSe, PtTe₂, phosphorene, arsenene and PbI₂ (such as that of Sakano et al.), was worse: their hole barriers were 0.38 eV off (0.73 for phosphorene), and a change of channel 0.41 eV, against 0.73 for predicting none. Beyond those, only the dichalcogenides of Mo and W, PtSe₂, InSe and GaSe were compared. The other properties, the metallic compounds and most of the other contacts weren't.", "properties": {"electron barrier": {"bar": "missed, with an error of 0.23 eV in a change of contact in spectra, against 0.20 for predicting no change, though it met the bar in devices and, over all the spectra, for a change of channel", "least_change_taken_as_resolved": "0.45 eV"}, "hole barrier": {"bar": "missed, with an error of 0.23 eV in a change of contact in spectra, against 0.20 for predicting no change, though it met the bar in devices and, over all the spectra, for a change of channel", "least_change_taken_as_resolved": "0.45 eV"}}, "failed": {"a barrier's change between two contacts, against spectra": "an error in a change of 0.23 eV, against a bar of 0.40 and 0.20 for predicting no change, though it beat that against devices"}}, "limits": "This is an ideal, clean and static contact to an undoped sheet, unlike a metal that is evaporated straight onto one. The free sheet's edges are moved rigidly, which leaves out the contact's screening of the gap and the mixing of their states. Barriers read from transistors can be far lower. Only pure Fe, Co and Ni have spin, and no charge density wave is looked for, though a contact's free top layer can relax into one. The sheet can shift one thin slab's work function by up to about 0.3 eV.", "notes": ["its edges are moved with the potential at its middle, so once carriers enter a band that lies on one side, the barriers can be off by about 0.3 eV"], "definitions": "The electron barrier is the sheet's conduction edge less the Fermi level, and the hole barrier the Fermi level less its valence edge. The spacing is between the two facing planes of atoms. The work of separation parts the two without letting either relax.", "free_sheet": {"structure": "α", "lattice_A": [4.028, 4.028], "ionisation_energy_eV": 5.498, "electron_affinity_eV": 3.96}, "values": {"electron_barrier_eV": 0.76, "hole_barrier_eV": 0.778, "work_function_of_slab_underside_eV": 5.142, "vacuum_level_change_on_adding_sheet_eV": 0.948, "rigid_work_of_separation_J_per_m2": 0.496, "spacing_between_outer_planes_A": 2.978}, "cells": [{"contact_thickness": "4 planes", "contact_strains": [-0.032, -0.032], "area_A2": 182.65, "weight": 0.5, "values": {"electron_barrier_eV": 0.754, "hole_barrier_eV": 0.784, "work_function_of_slab_underside_eV": 5.162, "vacuum_level_change_on_adding_sheet_eV": 0.922, "rigid_work_of_separation_J_per_m2": 0.502, "spacing_between_outer_planes_A": 2.967}, "largest_force_eV_per_A": 0.006, "structure_from_learned_potential": {"cell_A": [[-4.028, 13.953, 0.0], [-10.07, -10.465, 0.0], [0.0, 0.0, 31.266]], "symbols": ["Se", "In", "Se", "In", "Se", "Se", "In", "Se", "In", "Se", "Se", "In", "Se", "In", "Se", "Se", "In", "Se", "In", "Se", "Se", "In", "Se", "In", "Se", "Se", "In", "Se", "In", "Se", "Se", "In", "Se", "In", "Se", "Se", "In", "Se", "In", "Se", "Se", "In", "Se", "In", "Se", "Se", "In", "Se", "In", "Se", "Se", "In", "Se", "In", "Se", "Se", "In", "Se", "In", "Se", "Se", "In", "Se", "In", "Se", "Pt", "Pt", "Pt", "Pt", "Pt", "Pt", "Pt", "Pt", "Pt", "Pt", "Pt", "Pt", "Pt", "Pt", "Pt", "Pt", "Pt", "Pt", "Pt", "Pt", "Pt", "Sn", "Sn", "Sn", "Sn", "Sn", "Sn", "Sn", "Pt", "Pt", "Pt", "Pt", "Pt", "Pt", "Pt", "Pt", "Pt", "Pt", "Pt", "Pt", "Pt", "Pt", "Pt", "Pt", "Pt", "Pt", "Pt", "Pt", "Pt", "Sn", "Sn", "Sn", "Sn", "Sn", "Sn", "Sn", "Pt", "Pt", "Pt", "Pt", "Pt", "Pt", "Pt", "Pt", "Pt", "Pt", "Pt", "Pt", "Pt", "Pt", "Pt", "Pt", "Pt", "Pt", "Pt", "Pt", "Pt", "Sn", "Sn", "Sn", "Sn", "Sn", "Sn", "Sn", "Pt", "Pt", "Pt", "Pt", "Pt", "Pt", "Pt", "Pt", "Pt", "Pt", "Pt", "Pt", "Pt", "Pt", "Pt", "Pt", "Pt", "Pt", "Pt", "Pt", "Pt", "Sn", "Sn", "Sn", "Sn", "Sn", "Sn", "Sn"], "positions_A": [[-14.88, -2.754, 17.257], [-14.849, -0.32, 18.457], [-14.77, -0.244, 21.007], [-12.712, -1.395, 22.665], [-14.675, -2.509, 24.134], [-16.905, 0.865, 17.196], [-16.824, 3.23, 18.465], [-16.774, 3.258, 20.991], [-14.735, 2.096, 22.698], [-16.74, 0.981, 24.059], [-18.83, 4.489, 17.194], [-18.797, 6.682, 18.674], [-18.813, 6.769, 21.18], [-16.774, 5.595, 22.706], [-18.748, 4.378, 24.059], [-12.782, 0.955, 17.274], [-12.841, 3.222, 18.668], [-12.711, 3.271, 21.172], [-10.703, 2.1, 22.923], [-12.765, 0.895, 24.06], [-14.731, 4.345, 17.193], [-14.732, 6.716, 18.452], [-14.741, 6.743, 21.003], [-12.757, 5.609, 22.853], [-14.798, 4.414, 24.054], [-16.867, 7.87, 17.273], [-16.76, 10.232, 18.518], [-16.806, 10.225, 21.046], [-14.756, 9.092, 22.663], [-16.712, 7.901, 24.064], [-10.761, 4.455, 17.595], [-10.795, 6.794, 18.804], [-10.692, 6.728, 21.302], [-8.702, 5.583, 23.13], [-10.79, 4.414, 24.263], [-12.607, 7.91, 17.249], [-12.85, 10.251, 18.514], [-12.717, 10.215, 21.038], [-10.724, 9.054, 22.908], [-12.808, 7.946, 24.121], [-14.807, 11.374, 17.056], [-14.819, 13.629, 18.521], [-14.748, 13.761, 21.044], [-12.749, 12.544, 22.67], [-14.75, 11.396, 24.009], [-6.806, 4.374, 17.605], [-6.682, 6.691, 18.816], [-6.727, 6.724, 21.317], [-4.69, 5.595, 22.927], [-6.651, 4.358, 24.266], [-8.715, 7.842, 17.6], [-8.756, 10.254, 18.672], [-8.714, 10.2, 21.178], [-6.656, 9.078, 22.869], [-8.683, 7.973, 24.265], [-10.742, 11.338, 17.276], [-10.82, 13.766, 18.452], [-10.737, 13.739, 21.004], [-8.711, 12.546, 22.705], [-10.74, 11.438, 24.059], [-12.91, 15.01, 17.252], [-12.853, 17.134, 18.815], [-12.749, 17.246, 21.311], [-10.734, 16.009, 22.854], [-12.729, 14.801, 24.133], [-0.034, 0.016, 14.617], [-3.225, 4.496, 14.733], [-5.515, -0.526, 14.527], [-7.83, -5.504, 14.72], [-6.377, 8.957, 14.512], [-8.659, 3.979, 14.521], [-10.956, -0.997, 14.553], [-5.133, 11.426, 14.526], [-4.312, 1.944, 14.616], [-6.596, -3.058, 14.736], [-8.885, -8.017, 14.513], [-7.463, 6.451, 14.523], [-9.732, 1.446, 14.716], [-2.003, 6.945, 14.553], [-12.466, 1.284, 14.734], [-1.574, 2.291, 14.528], [-3.844, -2.719, 14.613], [-10.199, 6.252, 14.522], [-4.728, 6.786, 14.718], [-7.026, 1.791, 14.512], [-9.327, -3.222, 14.562], [-2.729, -0.252, 14.444], [-5.898, 4.253, 14.564], [-8.184, -0.767, 14.456], [-10.519, -5.737, 14.454], [-5.047, -5.248, 14.559], [-11.344, 3.725, 14.56], [-3.586, 9.232, 14.456], [-11.22, 2.159, 12.147], [-10.357, -7.309, 12.147], [-2.589, -1.827, 12.147], [-8.919, 7.142, 12.147], [-3.452, 7.641, 12.147], [-5.754, 2.658, 12.147], [-8.056, -2.326, 12.147], [-12.371, -0.332, 12.147], [-1.438, 0.664, 12.147], [-7.768, 9.634, 12.147], [-10.07, 4.651, 12.147], [-4.603, 5.149, 12.147], [-6.905, 0.166, 12.147], [-9.206, -4.817, 12.147], [-9.638, -0.083, 12.147], [-12.803, 4.402, 12.147], [-5.035, 9.883, 12.147], [-7.336, 4.9, 12.147], [-1.87, 5.398, 12.147], [-4.172, 0.415, 12.147], [-6.473, -4.568, 12.147], [-3.884, 12.375, 12.233], [-3.021, 2.907, 12.233], [-5.322, -2.076, 12.233], [-7.624, -7.06, 12.233], [-6.186, 7.392, 12.233], [-8.487, 2.408, 12.233], [-10.789, -2.575, 12.233], [-8.343, 0.83, 9.793], [-11.508, 5.315, 9.793], [-3.74, 10.797, 9.793], [-6.042, 5.814, 9.793], [-10.645, -4.153, 9.793], [-2.877, 1.329, 9.793], [-5.179, -3.654, 9.793], [-9.494, -1.661, 9.793], [-12.659, 2.824, 9.793], [-4.891, 8.305, 9.793], [-7.193, 3.322, 9.793], [-1.726, 3.82, 9.793], [-4.028, -1.163, 9.793], [-6.33, -6.146, 9.793], [-6.761, -1.412, 9.793], [-9.926, 3.073, 9.793], [-12.227, -1.91, 9.793], [-4.459, 3.571, 9.793], [-9.063, -6.395, 9.793], [-1.295, -0.914, 9.793], [-7.624, 8.056, 9.793], [-11.076, 0.581, 9.738], [-10.213, -8.887, 9.738], [-6.473, 10.548, 9.738], [-8.775, 5.564, 9.738], [-3.309, 6.063, 9.738], [-5.61, 1.08, 9.738], [-7.912, -3.904, 9.738], [-5.466, -0.498, 7.461], [-8.631, 3.986, 7.461], [-10.933, -0.997, 7.461], [-3.165, 4.485, 7.461], [-7.768, -5.482, 7.461], [0.0, 0.0, 7.461], [-6.33, 8.97, 7.461], [-6.617, -2.99, 7.461], [-9.782, 1.495, 7.461], [-2.014, 6.976, 7.461], [-4.316, 1.993, 7.461], [-8.919, -7.973, 7.461], [-5.179, 11.461, 7.461], [-7.48, 6.478, 7.461], [-3.884, -2.741, 7.461], [-7.049, 1.744, 7.461], [-9.35, -3.239, 7.461], [-1.582, 2.242, 7.461], [-10.213, 6.229, 7.461], [-12.515, 1.246, 7.461], [-4.747, 6.727, 7.461], [-8.2, -0.748, 7.0], [-11.364, 3.737, 7.0], [-3.596, 9.219, 7.0], [-5.898, 4.236, 7.0], [-10.501, -5.731, 7.0], [-2.733, -0.249, 7.0], [-5.035, -5.232, 7.0]]}, "structure_after_dft": {"cell_A": [[-4.028, 13.953, 0.0], [-10.07, -10.465, 0.0], [0.0, 0.0, 31.266]], "symbols": ["Se", "In", "Se", "In", "Se", "Se", "In", "Se", "In", "Se", "Se", "In", "Se", "In", "Se", "Se", "In", "Se", "In", "Se", "Se", "In", "Se", "In", "Se", "Se", "In", "Se", "In", "Se", "Se", "In", "Se", "In", "Se", "Se", "In", "Se", "In", "Se", "Se", "In", "Se", "In", "Se", "Se", "In", "Se", "In", "Se", "Se", "In", "Se", "In", "Se", "Se", "In", "Se", "In", "Se", "Se", "In", "Se", "In", "Se", "Pt", "Pt", "Pt", "Pt", "Pt", "Pt", "Pt", "Pt", "Pt", "Pt", "Pt", "Pt", "Pt", "Pt", "Pt", "Pt", "Pt", "Pt", "Pt", "Pt", "Pt", "Sn", "Sn", "Sn", "Sn", "Sn", "Sn", "Sn", "Pt", "Pt", "Pt", "Pt", "Pt", "Pt", "Pt", "Pt", "Pt", "Pt", "Pt", "Pt", "Pt", "Pt", "Pt", "Pt", "Pt", "Pt", "Pt", "Pt", "Pt", "Sn", "Sn", "Sn", "Sn", "Sn", "Sn", "Sn", "Pt", "Pt", "Pt", "Pt", "Pt", "Pt", "Pt", "Pt", "Pt", "Pt", "Pt", "Pt", "Pt", "Pt", "Pt", "Pt", "Pt", "Pt", "Pt", "Pt", "Pt", "Sn", "Sn", "Sn", "Sn", "Sn", "Sn", "Sn", "Pt", "Pt", "Pt", "Pt", "Pt", "Pt", "Pt", "Pt", "Pt", "Pt", "Pt", "Pt", "Pt", "Pt", "Pt", "Pt", "Pt", "Pt", "Pt", "Pt", "Pt", "Sn", "Sn", "Sn", "Sn", "Sn", "Sn", "Sn"], "positions_A": [[-14.738, -2.606, 17.538], [-14.741, -0.21, 18.675], [-14.74, -0.251, 21.198], [-12.732, -1.387, 22.995], [-14.774, -2.518, 24.294], [-16.773, 0.86, 17.328], [-16.781, 3.247, 18.527], [-16.785, 3.249, 21.049], [-14.755, 2.083, 22.79], [-16.774, 0.973, 24.146], [-18.857, 4.436, 17.334], [-18.762, 6.689, 18.728], [-18.807, 6.772, 21.236], [-16.788, 5.589, 22.8], [-18.755, 4.38, 24.152], [-12.683, 0.938, 17.401], [-12.808, 3.246, 18.711], [-12.72, 3.239, 21.221], [-10.72, 2.063, 23.013], [-12.795, 0.957, 24.254], [-14.721, 4.448, 17.322], [-14.803, 6.743, 18.674], [-14.774, 6.77, 21.198], [-12.772, 5.572, 22.925], [-14.814, 4.391, 24.143], [-16.835, 7.952, 17.412], [-16.752, 10.212, 18.819], [-16.786, 10.239, 21.335], [-14.792, 9.076, 22.996], [-16.789, 7.851, 24.261], [-10.712, 4.431, 17.619], [-10.788, 6.771, 18.84], [-10.738, 6.732, 21.346], [-8.729, 5.574, 23.069], [-10.78, 4.403, 24.298], [-12.732, 7.945, 17.529], [-12.758, 10.253, 18.818], [-12.765, 10.217, 21.334], [-10.773, 9.056, 23.018], [-12.793, 7.872, 24.294], [-14.767, 11.386, 17.532], [-14.792, 13.694, 18.816], [-14.755, 13.708, 21.332], [-12.753, 12.525, 22.999], [-14.77, 11.389, 24.335], [-6.736, 4.422, 17.635], [-6.66, 6.762, 18.842], [-6.72, 6.736, 21.347], [-4.689, 5.604, 23.02], [-6.689, 4.386, 24.304], [-8.726, 7.87, 17.627], [-8.703, 10.276, 18.721], [-8.755, 10.2, 21.231], [-6.71, 9.078, 22.93], [-8.718, 7.934, 24.301], [-10.764, 11.32, 17.409], [-10.729, 13.676, 18.685], [-10.765, 13.693, 21.208], [-8.738, 12.538, 22.803], [-10.696, 11.404, 24.263], [-12.799, 14.871, 17.539], [-12.766, 17.145, 18.843], [-12.75, 17.206, 21.348], [-10.73, 16.026, 22.938], [-12.716, 14.858, 24.298], [0.002, 0.006, 14.523], [-3.161, 4.492, 14.585], [-5.468, -0.489, 14.485], [-7.755, -5.482, 14.508], [-6.338, 8.971, 14.463], [-8.629, 3.99, 14.473], [-10.927, -0.987, 14.49], [-5.186, 11.454, 14.489], [-4.323, 1.993, 14.523], [-6.627, -2.989, 14.592], [-8.917, -7.982, 14.464], [-7.484, 6.477, 14.473], [-9.788, 1.506, 14.503], [-2.027, 6.976, 14.487], [-12.511, 1.237, 14.594], [-1.574, 2.24, 14.485], [-3.881, -2.747, 14.515], [-10.211, 6.225, 14.474], [-4.755, 6.716, 14.504], [-7.042, 1.75, 14.464], [-9.346, -3.25, 14.493], [-2.734, -0.25, 14.459], [-5.905, 4.239, 14.609], [-8.202, -0.741, 14.495], [-10.496, -5.732, 14.492], [-5.034, -5.241, 14.598], [-11.358, 3.74, 14.588], [-3.602, 9.214, 14.496], [-11.22, 2.159, 12.044], [-10.357, -7.309, 12.044], [-2.589, -1.827, 12.044], [-8.919, 7.142, 12.044], [-3.452, 7.641, 12.044], [-5.754, 2.658, 12.044], [-8.056, -2.326, 12.044], [-12.371, -0.332, 12.044], [-1.438, 0.664, 12.044], [-7.768, 9.634, 12.044], [-10.07, 4.651, 12.044], [-4.603, 5.149, 12.044], [-6.905, 0.166, 12.044], [-9.206, -4.817, 12.044], [-9.638, -0.083, 12.044], [-12.803, 4.402, 12.044], [-5.035, 9.883, 12.044], [-7.336, 4.9, 12.044], [-1.87, 5.398, 12.044], [-4.172, 0.415, 12.044], [-6.473, -4.568, 12.044], [-3.884, 12.375, 12.226], [-3.021, 2.907, 12.226], [-5.322, -2.076, 12.226], [-7.624, -7.06, 12.226], [-6.186, 7.392, 12.226], [-8.487, 2.408, 12.226], [-10.789, -2.575, 12.226], [-8.343, 0.83, 9.713], [-11.508, 5.315, 9.713], [-3.74, 10.797, 9.713], [-6.042, 5.814, 9.713], [-10.645, -4.153, 9.713], [-2.877, 1.329, 9.713], [-5.179, -3.654, 9.713], [-9.494, -1.661, 9.713], [-12.659, 2.824, 9.713], [-4.891, 8.305, 9.713], [-7.193, 3.322, 9.713], [-1.726, 3.82, 9.713], [-4.028, -1.163, 9.713], [-6.33, -6.146, 9.713], [-6.761, -1.412, 9.713], [-9.926, 3.073, 9.713], [-12.227, -1.91, 9.713], [-4.459, 3.571, 9.713], [-9.063, -6.395, 9.713], [-1.295, -0.914, 9.713], [-7.624, 8.056, 9.713], [-11.076, 0.581, 9.613], [-10.213, -8.887, 9.613], [-6.473, 10.548, 9.613], [-8.775, 5.564, 9.613], [-3.309, 6.063, 9.613], [-5.61, 1.08, 9.613], [-7.912, -3.904, 9.613], [-5.466, -0.498, 7.345], [-8.631, 3.986, 7.345], [-10.933, -0.997, 7.345], [-3.165, 4.485, 7.345], [-7.768, -5.482, 7.345], [0.0, 0.0, 7.345], [-6.33, 8.97, 7.345], [-6.617, -2.99, 7.345], [-9.782, 1.495, 7.345], [-2.014, 6.976, 7.345], [-4.316, 1.993, 7.345], [-8.919, -7.973, 7.345], [-5.179, 11.461, 7.345], [-7.48, 6.478, 7.345], [-3.884, -2.741, 7.345], [-7.049, 1.744, 7.345], [-9.35, -3.239, 7.345], [-1.582, 2.242, 7.345], [-10.213, 6.229, 7.345], [-12.515, 1.246, 7.345], [-4.747, 6.727, 7.345], [-8.2, -0.748, 7.028], [-11.364, 3.737, 7.028], [-3.596, 9.219, 7.028], [-5.898, 4.236, 7.028], [-10.501, -5.731, 7.028], [-2.733, -0.249, 7.028], [-5.035, -5.232, 7.028]]}}, {"contact_thickness": "5 planes", "contact_strains": [-0.032, -0.032], "area_A2": 182.65, "weight": 0.5, "values": {"electron_barrier_eV": 0.766, "hole_barrier_eV": 0.771, "work_function_of_slab_underside_eV": 5.123, "vacuum_level_change_on_adding_sheet_eV": 0.975, "rigid_work_of_separation_J_per_m2": 0.49, "spacing_between_outer_planes_A": 2.99}, "largest_force_eV_per_A": 0.055, "structure_from_learned_potential": {"cell_A": [[-4.028, 13.953, 0.0], [-10.07, -10.465, 0.0], [0.0, 0.0, 33.681]], "symbols": ["Se", "In", "Se", "In", "Se", "Se", "In", "Se", "In", "Se", "Se", "In", "Se", "In", "Se", "Se", "In", "Se", "In", "Se", "Se", "In", "Se", "In", "Se", "Se", "In", "Se", "In", "Se", "Se", "In", "Se", "In", "Se", "Se", "In", "Se", "In", "Se", "Se", "In", "Se", "In", "Se", "Se", "In", "Se", "In", "Se", "Se", "In", "Se", "In", "Se", "Se", "In", "Se", "In", "Se", "Se", "In", "Se", "In", "Se", "Pt", "Pt", "Pt", "Pt", "Pt", "Pt", "Pt", "Pt", "Pt", "Pt", "Pt", "Pt", "Pt", "Pt", "Pt", "Pt", "Pt", "Pt", "Pt", "Pt", "Pt", "Sn", "Sn", "Sn", "Sn", "Sn", "Sn", "Sn", "Pt", "Pt", "Pt", "Pt", "Pt", "Pt", "Pt", "Pt", "Pt", "Pt", "Pt", "Pt", "Pt", "Pt", "Pt", "Pt", "Pt", "Pt", "Pt", "Pt", "Pt", "Sn", "Sn", "Sn", "Sn", "Sn", "Sn", "Sn", "Pt", "Pt", "Pt", "Pt", "Pt", "Pt", "Pt", "Pt", "Pt", "Pt", "Pt", "Pt", "Pt", "Pt", "Pt", "Pt", "Pt", "Pt", "Pt", "Pt", "Pt", "Sn", "Sn", "Sn", "Sn", "Sn", "Sn", "Sn", "Pt", "Pt", "Pt", "Pt", "Pt", "Pt", "Pt", "Pt", "Pt", "Pt", "Pt", "Pt", "Pt", "Pt", "Pt", "Pt", "Pt", "Pt", "Pt", "Pt", "Pt", "Sn", "Sn", "Sn", "Sn", "Sn", "Sn", "Sn", "Pt", "Pt", "Pt", "Pt", "Pt", "Pt", "Pt", "Pt", "Pt", "Pt", "Pt", "Pt", "Pt", "Pt", "Pt", "Pt", "Pt", "Pt", "Pt", "Pt", "Pt", "Sn", "Sn", "Sn", "Sn", "Sn", "Sn", "Sn"], "positions_A": [[-12.809, 0.984, 19.692], [-12.871, 3.252, 21.085], [-12.732, 3.335, 23.591], [-10.722, 2.164, 25.337], [-12.78, 0.961, 26.489], [-14.756, 4.39, 19.61], [-14.758, 6.754, 20.88], [-14.757, 6.806, 23.43], [-12.771, 5.676, 25.286], [-14.817, 4.482, 26.478], [-16.889, 7.9, 19.691], [-16.786, 10.26, 20.936], [-16.818, 10.288, 23.465], [-14.774, 9.158, 25.092], [-16.736, 7.966, 26.48], [-10.791, 4.483, 20.008], [-10.824, 6.817, 21.227], [-10.718, 6.795, 23.726], [-8.72, 5.653, 25.536], [-10.8, 4.476, 26.681], [-12.634, 7.945, 19.677], [-12.871, 10.288, 20.936], [-12.736, 10.274, 23.46], [-10.74, 9.128, 25.34], [-12.824, 8.015, 26.551], [-14.833, 11.408, 19.482], [-14.85, 13.662, 20.945], [-14.768, 13.822, 23.466], [-12.766, 12.608, 25.086], [-14.765, 11.462, 26.434], [-8.748, 7.879, 20.024], [-8.782, 10.288, 21.095], [-8.735, 10.26, 23.6], [-6.667, 9.15, 25.279], [-8.694, 8.04, 26.679], [-10.763, 11.364, 19.688], [-10.835, 13.79, 20.862], [-10.754, 13.798, 23.412], [-8.729, 12.617, 25.115], [-10.755, 11.514, 26.482], [-12.933, 15.027, 19.669], [-12.879, 17.159, 21.22], [-12.768, 17.309, 23.716], [-10.749, 16.083, 25.259], [-12.742, 14.869, 26.541], [-4.832, 7.739, 19.67], [-4.801, 10.168, 20.875], [-4.715, 10.282, 23.425], [-2.66, 9.137, 25.094], [-4.626, 8.016, 26.55], [-6.858, 11.36, 19.622], [-6.771, 13.731, 20.88], [-6.719, 13.783, 23.406], [-4.678, 12.629, 25.127], [-6.691, 11.514, 26.475], [-8.778, 14.983, 19.603], [-8.766, 17.181, 21.076], [-8.76, 17.295, 23.582], [-6.718, 16.126, 25.118], [-8.696, 14.913, 26.468], [-10.869, 18.361, 20.0], [-10.739, 20.672, 21.223], [-10.772, 20.742, 23.724], [-8.732, 19.616, 25.324], [-10.694, 18.382, 26.67], [-0.04, 0.012, 17.026], [-3.23, 4.498, 17.147], [-5.522, -0.522, 16.946], [-7.833, -5.504, 17.145], [-6.386, 8.962, 16.935], [-8.661, 3.983, 16.942], [-10.961, -0.994, 16.978], [-5.137, 11.42, 16.95], [-4.31, 1.939, 17.039], [-6.595, -3.059, 17.148], [-8.886, -8.023, 16.931], [-7.465, 6.449, 16.944], [-9.736, 1.447, 17.141], [-2.002, 6.939, 16.974], [-12.47, 1.287, 17.156], [-1.57, 2.294, 16.949], [-3.843, -2.713, 17.038], [-10.198, 6.252, 16.941], [-4.728, 6.794, 17.138], [-7.024, 1.793, 16.934], [-9.322, -3.219, 16.975], [-2.73, -0.252, 16.845], [-5.898, 4.255, 16.958], [-8.189, -0.762, 16.857], [-10.517, -5.736, 16.858], [-5.05, -5.249, 16.966], [-11.345, 3.725, 16.962], [-3.587, 9.232, 16.856], [-11.22, 2.159, 14.546], [-10.357, -7.309, 14.546], [-2.589, -1.827, 14.546], [-8.919, 7.142, 14.546], [-3.452, 7.641, 14.546], [-5.754, 2.658, 14.546], [-8.056, -2.326, 14.546], [-12.371, -0.332, 14.546], [-1.438, 0.664, 14.546], [-7.768, 9.634, 14.546], [-10.07, 4.651, 14.546], [-4.603, 5.149, 14.546], [-6.905, 0.166, 14.546], [-9.206, -4.817, 14.546], [-9.638, -0.083, 14.546], [-12.803, 4.402, 14.546], [-5.035, 9.883, 14.546], [-7.336, 4.9, 14.546], [-1.87, 5.398, 14.546], [-4.172, 0.415, 14.546], [-6.473, -4.568, 14.546], [-3.884, 12.375, 14.671], [-3.021, 2.907, 14.671], [-5.322, -2.076, 14.671], [-7.624, -7.06, 14.671], [-6.186, 7.392, 14.671], [-8.487, 2.408, 14.671], [-10.789, -2.575, 14.671], [-8.343, 0.83, 12.181], [-11.508, 5.315, 12.181], [-3.74, 10.797, 12.181], [-6.042, 5.814, 12.181], [-10.645, -4.153, 12.181], [-2.877, 1.329, 12.181], [-5.179, -3.654, 12.181], [-9.494, -1.661, 12.181], [-12.659, 2.824, 12.181], [-4.891, 8.305, 12.181], [-7.193, 3.322, 12.181], [-1.726, 3.82, 12.181], [-4.028, -1.163, 12.181], [-6.33, -6.146, 12.181], [-6.761, -1.412, 12.181], [-9.926, 3.073, 12.181], [-12.227, -1.91, 12.181], [-4.459, 3.571, 12.181], [-9.063, -6.395, 12.181], [-1.295, -0.914, 12.181], [-7.624, 8.056, 12.181], [-11.076, 0.581, 12.149], [-10.213, -8.887, 12.149], [-6.473, 10.548, 12.149], [-8.775, 5.564, 12.149], [-3.309, 6.063, 12.149], [-5.61, 1.08, 12.149], [-7.912, -3.904, 12.149], [-5.466, -0.498, 9.803], [-8.631, 3.986, 9.803], [-10.933, -0.997, 9.803], [-3.165, 4.485, 9.803], [-7.768, -5.482, 9.803], [0.0, 0.0, 9.803], [-6.33, 8.97, 9.803], [-6.617, -2.99, 9.803], [-9.782, 1.495, 9.803], [-2.014, 6.976, 9.803], [-4.316, 1.993, 9.803], [-8.919, -7.973, 9.803], [-5.179, 11.461, 9.803], [-7.48, 6.478, 9.803], [-3.884, -2.741, 9.803], [-7.049, 1.744, 9.803], [-9.35, -3.239, 9.803], [-1.582, 2.242, 9.803], [-10.213, 6.229, 9.803], [-12.515, 1.246, 9.803], [-4.747, 6.727, 9.803], [-8.2, -0.748, 9.783], [-11.364, 3.737, 9.783], [-3.596, 9.219, 9.783], [-5.898, 4.236, 9.783], [-10.501, -5.731, 9.783], [-2.733, -0.249, 9.783], [-5.035, -5.232, 9.783], [-2.589, -1.827, 7.475], [-5.754, 2.658, 7.475], [-8.056, -2.326, 7.475], [-10.357, -7.309, 7.475], [-8.919, 7.142, 7.475], [-11.22, 2.159, 7.475], [-3.452, 7.641, 7.475], [-7.768, 9.634, 7.475], [-6.905, 0.166, 7.475], [-9.206, -4.817, 7.475], [-1.438, 0.664, 7.475], [-10.07, 4.651, 7.475], [-12.371, -0.332, 7.475], [-4.603, 5.149, 7.475], [-5.035, 9.883, 7.475], [-4.172, 0.415, 7.475], [-6.473, -4.568, 7.475], [-12.803, 4.402, 7.475], [-7.336, 4.9, 7.475], [-9.638, -0.083, 7.475], [-1.87, 5.398, 7.475], [-5.322, -2.076, 7.0], [-8.487, 2.408, 7.0], [-10.789, -2.575, 7.0], [-3.021, 2.907, 7.0], [-7.624, -7.06, 7.0], [-3.884, 12.375, 7.0], [-6.186, 7.392, 7.0]]}, "structure_after_dft": {"cell_A": [[-4.028, 13.953, 0.0], [-10.07, -10.465, 0.0], [0.0, 0.0, 33.681]], "symbols": ["Se", "In", "Se", "In", "Se", "Se", "In", "Se", "In", "Se", "Se", "In", "Se", "In", "Se", "Se", "In", "Se", "In", "Se", "Se", "In", "Se", "In", "Se", "Se", "In", "Se", "In", "Se", "Se", "In", "Se", "In", "Se", "Se", "In", "Se", "In", "Se", "Se", "In", "Se", "In", "Se", "Se", "In", "Se", "In", "Se", "Se", "In", "Se", "In", "Se", "Se", "In", "Se", "In", "Se", "Se", "In", "Se", "In", "Se", "Pt", "Pt", "Pt", "Pt", "Pt", "Pt", "Pt", "Pt", "Pt", "Pt", "Pt", "Pt", "Pt", "Pt", "Pt", "Pt", "Pt", "Pt", "Pt", "Pt", "Pt", "Sn", "Sn", "Sn", "Sn", "Sn", "Sn", "Sn", "Pt", "Pt", "Pt", "Pt", "Pt", "Pt", "Pt", "Pt", "Pt", "Pt", "Pt", "Pt", "Pt", "Pt", "Pt", "Pt", "Pt", "Pt", "Pt", "Pt", "Pt", "Sn", "Sn", "Sn", "Sn", "Sn", "Sn", "Sn", "Pt", "Pt", "Pt", "Pt", "Pt", "Pt", "Pt", "Pt", "Pt", "Pt", "Pt", "Pt", "Pt", "Pt", "Pt", "Pt", "Pt", "Pt", "Pt", "Pt", "Pt", "Sn", "Sn", "Sn", "Sn", "Sn", "Sn", "Sn", "Pt", "Pt", "Pt", "Pt", "Pt", "Pt", "Pt", "Pt", "Pt", "Pt", "Pt", "Pt", "Pt", "Pt", "Pt", "Pt", "Pt", "Pt", "Pt", "Pt", "Pt", "Sn", "Sn", "Sn", "Sn", "Sn", "Sn", "Sn", "Pt", "Pt", "Pt", "Pt", "Pt", "Pt", "Pt", "Pt", "Pt", "Pt", "Pt", "Pt", "Pt", "Pt", "Pt", "Pt", "Pt", "Pt", "Pt", "Pt", "Pt", "Sn", "Sn", "Sn", "Sn", "Sn", "Sn", "Sn"], "positions_A": [[-12.714, 0.977, 19.842], [-12.848, 3.286, 21.142], [-12.743, 3.29, 23.652], [-10.743, 2.115, 25.451], [-12.82, 1.017, 26.697], [-14.754, 4.498, 19.75], [-14.848, 6.789, 21.105], [-14.801, 6.827, 23.626], [-12.795, 5.625, 25.347], [-14.838, 4.449, 26.569], [-16.865, 8.009, 19.841], [-16.778, 10.262, 21.263], [-16.809, 10.298, 23.781], [-14.817, 9.134, 25.442], [-16.815, 7.9, 26.692], [-10.748, 4.472, 20.05], [-10.836, 6.816, 21.266], [-10.765, 6.789, 23.77], [-8.751, 5.629, 25.489], [-10.801, 4.461, 26.723], [-12.78, 8.001, 19.974], [-12.798, 10.308, 21.266], [-12.794, 10.273, 23.783], [-10.801, 9.115, 25.457], [-12.817, 7.92, 26.728], [-14.8, 11.439, 19.973], [-14.827, 13.74, 21.264], [-14.781, 13.762, 23.782], [-12.78, 12.58, 25.448], [-14.793, 11.444, 26.788], [-8.764, 7.93, 20.075], [-8.741, 10.34, 21.162], [-8.782, 10.254, 23.67], [-6.733, 9.137, 25.365], [-8.742, 7.987, 26.728], [-10.803, 11.368, 19.856], [-10.76, 13.724, 21.119], [-10.794, 13.746, 23.642], [-8.763, 12.595, 25.234], [-10.717, 11.463, 26.703], [-12.835, 14.909, 19.976], [-12.796, 17.185, 21.269], [-12.776, 17.259, 23.773], [-10.752, 16.08, 25.358], [-12.734, 14.919, 26.734], [-4.693, 7.921, 19.986], [-4.703, 10.311, 21.121], [-4.693, 10.268, 23.642], [-2.685, 9.134, 25.448], [-4.733, 8.002, 26.734], [-6.736, 11.368, 19.766], [-6.745, 13.762, 20.953], [-6.741, 13.766, 23.474], [-4.708, 12.603, 25.225], [-6.73, 11.497, 26.581], [-8.821, 14.945, 19.757], [-8.719, 17.2, 21.148], [-8.762, 17.293, 23.656], [-6.74, 16.109, 25.218], [-8.707, 14.904, 26.576], [-10.797, 18.426, 20.061], [-10.714, 20.765, 21.27], [-10.771, 20.747, 23.775], [-8.737, 19.615, 25.452], [-10.74, 18.394, 26.725], [0.008, 0.008, 16.926], [-3.156, 4.492, 16.983], [-5.465, -0.489, 16.893], [-7.747, -5.478, 16.902], [-6.334, 8.971, 16.867], [-8.629, 3.991, 16.872], [-10.923, -0.988, 16.903], [-5.188, 11.457, 16.895], [-4.325, 1.996, 16.933], [-6.624, -2.986, 16.976], [-8.916, -7.977, 16.869], [-7.482, 6.477, 16.869], [-9.794, 1.509, 16.902], [-2.025, 6.979, 16.899], [-12.514, 1.234, 16.989], [-1.574, 2.238, 16.896], [-3.882, -2.751, 16.926], [-10.208, 6.228, 16.872], [-4.752, 6.71, 16.898], [-7.044, 1.747, 16.868], [-9.345, -3.251, 16.9], [-2.733, -0.249, 16.89], [-5.907, 4.239, 17.069], [-8.202, -0.739, 16.932], [-10.491, -5.732, 16.933], [-5.029, -5.244, 17.092], [-11.357, 3.745, 17.051], [-3.603, 9.211, 16.937], [-11.22, 2.159, 14.456], [-10.357, -7.309, 14.456], [-2.589, -1.827, 14.456], [-8.919, 7.142, 14.456], [-3.452, 7.641, 14.456], [-5.754, 2.658, 14.456], [-8.056, -2.326, 14.456], [-12.371, -0.332, 14.456], [-1.438, 0.664, 14.456], [-7.768, 9.634, 14.456], [-10.07, 4.651, 14.456], [-4.603, 5.149, 14.456], [-6.905, 0.166, 14.456], [-9.206, -4.817, 14.456], [-9.638, -0.083, 14.456], [-12.803, 4.402, 14.456], [-5.035, 9.883, 14.456], [-7.336, 4.9, 14.456], [-1.87, 5.398, 14.456], [-4.172, 0.415, 14.456], [-6.473, -4.568, 14.456], [-3.884, 12.375, 14.634], [-3.021, 2.907, 14.634], [-5.322, -2.076, 14.634], [-7.624, -7.06, 14.634], [-6.186, 7.392, 14.634], [-8.487, 2.408, 14.634], [-10.789, -2.575, 14.634], [-8.343, 0.83, 12.102], [-11.508, 5.315, 12.102], [-3.74, 10.797, 12.102], [-6.042, 5.814, 12.102], [-10.645, -4.153, 12.102], [-2.877, 1.329, 12.102], [-5.179, -3.654, 12.102], [-9.494, -1.661, 12.102], [-12.659, 2.824, 12.102], [-4.891, 8.305, 12.102], [-7.193, 3.322, 12.102], [-1.726, 3.82, 12.102], [-4.028, -1.163, 12.102], [-6.33, -6.146, 12.102], [-6.761, -1.412, 12.102], [-9.926, 3.073, 12.102], [-12.227, -1.91, 12.102], [-4.459, 3.571, 12.102], [-9.063, -6.395, 12.102], [-1.295, -0.914, 12.102], [-7.624, 8.056, 12.102], [-11.076, 0.581, 12.092], [-10.213, -8.887, 12.092], [-6.473, 10.548, 12.092], [-8.775, 5.564, 12.092], [-3.309, 6.063, 12.092], [-5.61, 1.08, 12.092], [-7.912, -3.904, 12.092], [-5.466, -0.498, 9.739], [-8.631, 3.986, 9.739], [-10.933, -0.997, 9.739], [-3.165, 4.485, 9.739], [-7.768, -5.482, 9.739], [0.0, 0.0, 9.739], [-6.33, 8.97, 9.739], [-6.617, -2.99, 9.739], [-9.782, 1.495, 9.739], [-2.014, 6.976, 9.739], [-4.316, 1.993, 9.739], [-8.919, -7.973, 9.739], [-5.179, 11.461, 9.739], [-7.48, 6.478, 9.739], [-3.884, -2.741, 9.739], [-7.049, 1.744, 9.739], [-9.35, -3.239, 9.739], [-1.582, 2.242, 9.739], [-10.213, 6.229, 9.739], [-12.515, 1.246, 9.739], [-4.747, 6.727, 9.739], [-8.2, -0.748, 9.662], [-11.364, 3.737, 9.662], [-3.596, 9.219, 9.662], [-5.898, 4.236, 9.662], [-10.501, -5.731, 9.662], [-2.733, -0.249, 9.662], [-5.035, -5.232, 9.662], [-2.589, -1.827, 7.38], [-5.754, 2.658, 7.38], [-8.056, -2.326, 7.38], [-10.357, -7.309, 7.38], [-8.919, 7.142, 7.38], [-11.22, 2.159, 7.38], [-3.452, 7.641, 7.38], [-7.768, 9.634, 7.38], [-6.905, 0.166, 7.38], [-9.206, -4.817, 7.38], [-1.438, 0.664, 7.38], [-10.07, 4.651, 7.38], [-12.371, -0.332, 7.38], [-4.603, 5.149, 7.38], [-5.035, 9.883, 7.38], [-4.172, 0.415, 7.38], [-6.473, -4.568, 7.38], [-12.803, 4.402, 7.38], [-7.336, 4.9, 7.38], [-9.638, -0.083, 7.38], [-1.87, 5.398, 7.38], [-5.322, -2.076, 7.012], [-8.487, 2.408, 7.012], [-10.789, -2.575, 7.012], [-3.021, 2.907, 7.012], [-7.624, -7.06, 7.012], [-3.884, 12.375, 7.012], [-6.186, 7.392, 7.012]]}}], "notes_on_the_results": {"notes": ["the sheet is polar, so its ionisation energy and affinity are those of the side that faces the contact; on the free sheet's far side the vacuum level differs from that side's by +1.36 eV, in r²SCAN"]}, "run_times": ["starting structure from the learned potential PET-MAD, 2 runs (177 to 205 atoms): 140 to 171 s each on 16 vCPUs (AMD EPYC).", "r²SCAN+rVV10 relaxation in our DFT code, 6 runs (177 to 205 atoms): 4,614 to 6,342 s each on 60 vCPUs (AMD EPYC, Intel Xeon).", "r²SCAN+rVV10 single point in our DFT code, 2 runs (177 to 205 atoms): 316 to 702 s each on 60 vCPUs (AMD EPYC, Intel Xeon).", "r²SCAN+rVV10 single points on the whole and its two parts in our DFT code, 2 runs (177 to 205 atoms): 809 to 2,519 s each on 60 vCPUs (AMD EPYC, Intel Xeon)."]}